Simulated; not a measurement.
{"series": "Substitutes for Si, and its vacancy, at the Frank partial of interstitial type in Si", "what_changes": "the defect", "about": "These values are gathered from the members' own records, and the series may have further members that aren't given here. A pair of members is compared in the methods that have both. The methods disagree on it if two put it in opposite orders, each by more than any stated margin, and it's otherwise too close to tell if one is within that margin. Signs are counted likewise. A percentage is null where the mean size is within the margin. Agreement between methods doesn't show that they're right.", "quantities": [{"quantity": "the binding energy at the best place found, with the Fermi level at mid-gap unless a note says otherwise, in eV (positive for attraction)", "methods_and_checks": ["Plane-wave PAW DFT, on periodic arrays of dislocations 1 to 4 nm apart. r²SCAN relaxed the structures, and the other methods are single points. This kind of calculation missed its small check against measurements. In Si, r²SCAN binds neutral O 44% and neutral B 90% more strongly than measured, and neutral Au 53% more weakly, though measurements average over sites. A weaker check of sites, mostly against images of nitride alloys, passed with 9 of 10: in eight cases in GaN, AlN and diamond (four from one experiment) r²SCAN puts the solute on the observed side of the core, as its size alone would, and in GaN it picks the dislocation that gathers more Al, but not the one that gathers more Mg. Binding energies in other hosts, and the charge levels, are unchecked."], "members": [{"member": "vacancy", "r²SCAN": 2.67, "HSE06": 2.7, "dielectric-dependent r²SCAN hybrid": 2.76}, {"member": "Be", "note": "Its charge is 0 at the core and −2 in the perfect crystal.", "r²SCAN": 1.18, "HSE06": 1.3, "dielectric-dependent r²SCAN hybrid": 1.24}, {"member": "B", "note": "Its charge is −1 at the core and −1 in the perfect crystal. Its record lists doubts.", "r²SCAN": 0.71, "HSE06": 0.71, "dielectric-dependent r²SCAN hybrid": 0.72}, {"member": "C", "r²SCAN": 1.65, "HSE06": 1.69, "dielectric-dependent r²SCAN hybrid": 1.69}, {"member": "N", "r²SCAN": 2.43, "HSE06": 2.47, "dielectric-dependent r²SCAN hybrid": 2.49}, {"member": "O", "r²SCAN": 2.05, "HSE06": 2.17, "dielectric-dependent r²SCAN hybrid": 2.14}, {"member": "Mg", "note": "Its charge is 0 at the core and −1 in the perfect crystal.", "r²SCAN": 2.55, "HSE06": 2.72, "dielectric-dependent r²SCAN hybrid": 2.63}, {"member": "Al", "note": "Its charge is −1 at the core and −1 in the perfect crystal.", "r²SCAN": 0.68, "HSE06": 0.69, "dielectric-dependent r²SCAN hybrid": 0.69}, {"member": "S", "note": "Its charge is 0 at the core and +1 in the perfect crystal.", "r²SCAN": 1.52, "HSE06": 1.58, "dielectric-dependent r²SCAN hybrid": 1.57}, {"member": "Ti", "r²SCAN": 1.85, "HSE06": 1.84, "dielectric-dependent r²SCAN hybrid": 1.83}, {"member": "V", "note": "Its charge is 0 at the core and −1 in the perfect crystal.", "r²SCAN": 1.66, "HSE06": 1.78, "dielectric-dependent r²SCAN hybrid": 1.71}, {"member": "Cr", "r²SCAN": 1.45, "HSE06": 1.72, "dielectric-dependent r²SCAN hybrid": 1.58}, {"member": "Mn", "r²SCAN": 1.79, "HSE06": 2.14, "dielectric-dependent r²SCAN hybrid": 1.97}, {"member": "Fe", "note": "Its charge is −1 at the core and −1 in the perfect crystal.", "r²SCAN": 1.73, "HSE06": 1.82, "dielectric-dependent r²SCAN hybrid": 1.73}, {"member": "Co", "note": "Its charge is −1 at the core and −1 in the perfect crystal. The main value in HSE06 and the dielectric-dependent r²SCAN hybrid is for another structure at the core, which was relaxed with 2 μB, while r²SCAN's has 0.", "r²SCAN": 1.54, "HSE06": 1.8, "dielectric-dependent r²SCAN hybrid": 1.67}, {"member": "Ni", "note": "Its charge is 0 at the core and −1 in the perfect crystal.", "r²SCAN": 1.72, "HSE06": 1.92, "dielectric-dependent r²SCAN hybrid": 1.75}, {"member": "Cu", "note": "Its charge is −1 at the core and −1 in the perfect crystal.", "r²SCAN": 2.12, "HSE06": 2.38, "dielectric-dependent r²SCAN hybrid": 2.24}, {"member": "Zn", "note": "Its charge is 0 at the core and −1 in the perfect crystal.", "r²SCAN": 1.87, "HSE06": 2.13, "dielectric-dependent r²SCAN hybrid": 1.97}, {"member": "Ga", "note": "Its charge is −1 at the core and −1 in the perfect crystal.", "r²SCAN": 0.48, "HSE06": 0.53, "dielectric-dependent r²SCAN hybrid": 0.5}, {"member": "Ge", "r²SCAN": 0.13, "HSE06": 0.14, "dielectric-dependent r²SCAN hybrid": 0.13}, {"member": "As", "note": "Its charge is +1 at the core and +1 in the perfect crystal.", "r²SCAN": 0.32, "HSE06": 0.33, "dielectric-dependent r²SCAN hybrid": 0.33}, {"member": "Se", "note": "Its charge is 0 at the core and +1 in the perfect crystal.", "r²SCAN": 1.32, "HSE06": 1.35, "dielectric-dependent r²SCAN hybrid": 1.37}, {"member": "Zr", "r²SCAN": 2.22, "HSE06": 2.25, "dielectric-dependent r²SCAN hybrid": 2.27}, {"member": "Nb", "r²SCAN": 2.17, "HSE06": 2.19, "dielectric-dependent r²SCAN hybrid": 2.19}, {"member": "Mo", "note": "The main value in the dielectric-dependent r²SCAN hybrid is for another structure at the core, which was relaxed with 2 μB, while r²SCAN's has 0.", "r²SCAN": 1.47, "HSE06": 1.59, "dielectric-dependent r²SCAN hybrid": 1.44}, {"member": "Ru", "r²SCAN": 0.99, "HSE06": 1.18, "dielectric-dependent r²SCAN hybrid": 1.04}, {"member": "Rh", "note": "Its charge is 0 at the core and +1 in the perfect crystal.", "r²SCAN": 1.25, "HSE06": 1.44, "dielectric-dependent r²SCAN hybrid": 1.34}, {"member": "Pd", "r²SCAN": 1.66, "HSE06": 1.84, "dielectric-dependent r²SCAN hybrid": 1.75}, {"member": "Ag", "note": "Its charge is −1 at the core and 0 in the perfect crystal.", "r²SCAN": 2.25, "HSE06": 2.4, "dielectric-dependent r²SCAN hybrid": 2.31}, {"member": "Cd", "note": "Its charge is 0 at the core and −1 in the perfect crystal.", "r²SCAN": 2.32, "HSE06": 2.51, "dielectric-dependent r²SCAN hybrid": 2.4}, {"member": "In", "note": "Its charge is −1 at the core and −1 in the perfect crystal.", "r²SCAN": 1.0, "HSE06": 1.03, "dielectric-dependent r²SCAN hybrid": 1.02}, {"member": "Sn", "r²SCAN": 0.68, "HSE06": 0.69, "dielectric-dependent r²SCAN hybrid": 0.69}, {"member": "Sb", "note": "Its charge is +1 at the core and +1 in the perfect crystal.", "r²SCAN": 0.5, "HSE06": 0.46, "dielectric-dependent r²SCAN hybrid": 0.49}, {"member": "Te", "note": "Its charge is +1 at the core and +2 in the perfect crystal.", "r²SCAN": 1.07, "HSE06": 0.91, "dielectric-dependent r²SCAN hybrid": 1.05}, {"member": "Hf", "r²SCAN": 2.15, "HSE06": 2.15, "dielectric-dependent r²SCAN hybrid": 2.15}, {"member": "Ta", "r²SCAN": 2.13, "HSE06": 2.15, "dielectric-dependent r²SCAN hybrid": 2.14}, {"member": "W", "r²SCAN": 1.53, "HSE06": 1.61, "dielectric-dependent r²SCAN hybrid": 1.47}, {"member": "Re", "note": "Its charge is −1 at the core and −1 in the perfect crystal.", "r²SCAN": 1.27, "HSE06": 1.48, "dielectric-dependent r²SCAN hybrid": 1.3}, {"member": "Ir", "note": "Its charge is −1 at the core and +1 in the perfect crystal.", "r²SCAN": 1.09, "HSE06": 1.22, "dielectric-dependent r²SCAN hybrid": 1.14}, {"member": "Pt", "r²SCAN": 1.42, "HSE06": 1.49, "dielectric-dependent r²SCAN hybrid": 1.43}, {"member": "Au", "note": "Its charge is −1 at the core and 0 in the perfect crystal.", "r²SCAN": 2.02, "HSE06": 2.18, "dielectric-dependent r²SCAN hybrid": 2.08}, {"member": "Tl", "note": "Its charge is +1 at the core and −1 in the perfect crystal.", "r²SCAN": 1.17, "HSE06": 1.24, "dielectric-dependent r²SCAN hybrid": 1.16}, {"member": "Pb", "r²SCAN": 0.87, "HSE06": 0.86, "dielectric-dependent r²SCAN hybrid": 0.87}, {"member": "Bi", "note": "Its charge is +1 at the core and +1 in the perfect crystal.", "r²SCAN": 0.78, "HSE06": 0.72, "dielectric-dependent r²SCAN hybrid": 0.76}], "agreement": {"margin": 0.03, "all methods": {"on_each_member's_sign": {"agree": 44, "disagree": 0}, "on_each_pair's_order": {"agree": 880, "disagree": 13, "too_close_to_tell": 53}}, "HSE06 against r²SCAN": {"on_each_member's_sign": {"agree": 44, "disagree": 0}, "on_each_pair's_order": {"agree": 883, "disagree": 12, "too_close_to_tell": 51}, "mean_difference": 0.0925, "mean_absolute_difference_as_percent_of_the_mean_size": 7.1, "mean_absolute_difference_in_changes_between_members_as_percent_of_their_mean_size": 16.0}, "dielectric-dependent r²SCAN hybrid against r²SCAN": {"on_each_member's_sign": {"agree": 44, "disagree": 0}, "on_each_pair's_order": {"agree": 904, "disagree": 3, "too_close_to_tell": 39}, "mean_difference": 0.0402, "mean_absolute_difference_as_percent_of_the_mean_size": 3.2, "mean_absolute_difference_in_changes_between_members_as_percent_of_their_mean_size": 7.6}}}]}